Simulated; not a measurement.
{"formula": "Ca5Sn3", "space_group": "P6_3/mcm", "property": "Mössbauer parameters", "of": {"nucleus": "119Sn"}, "method": {"name": "r²SCAN", "program": "dft", "known_error": "In our tests its isomer shifts missed 27 measured ones by 0.12 mm/s on average, and its splittings were typically a quarter off, and too large for tin(II)."}, "notes": ["The parameters are for atoms at rest. Velocities are for the γ ray of 23.87 keV. The splitting has the sign of eQVzz, for the excited level's tabulated quadrupole moment Q of −132 mb (Stone, IAEA, INDC(NDS)-0833, 2021).", "The isomer shift is against CaSnO₃ or SnO₂, from the density at the nucleus by a straight line that is fitted to the measured shifts of 27 sites. How well it ranks similar crystals hasn't been tested.", "Spin–orbit coupling is left out, which can move the gradients at and beside Sn. In our tests it moved some heavy elements' by next to nothing, and Bi's in Bi₂Se₃ by over half."], "caution": "The crystal's structure or ground state is in some doubt; see the notes after the results.", "structure": {"cell": {"a": 9.348, "c": 6.825}, "sites": [["Ca", "4d", "1/3", "2/3", 0], ["Ca", "6g", 0.2731, 0, 0.25], ["Sn", "6g", 0.6167, 0, 0.25]], "relaxed_in": "r²SCAN", "starting_structure": "a calculated one from the Open Quantum Materials Database"}, "values": {"sites": {"Sn": {"isomer_shift_mm_per_s": 1.97, "quadrupole_splitting_mm_per_s": -1.76, "Vzz_1e21_V_per_m2": 20.0, "asymmetry": 0.64, "Vzz_axis": "along c"}}}, "ground_state": {"method": "r²SCAN", "program": "dft", "energy_above_hull_meV_per_atom": 47, "magnetic_order": "none"}, "notes_on_the_results": {"notes": ["By Löwdin's projections, Sn's valence shell holds 1.49 s and 3.53 p electrons, of which the p orbital along the axis of Vzz holds 1.01 electrons, and the two across it 1.26 each on average. These counts move charge from anions to cations, so they compare only between sites with like neighbours, and to about 0.03 electron. In our tests such counts followed large changes of a gradient, but not always those of about 10%. In a few test crystals an s electron was worth about +3.6 mm/s of shift, and a p electron −0.4.", "The remaining notes are on the crystal's structure and ground state.", "Another structure of this formula, one from the Materials Project in space group I4/mcm, lies 41 meV per atom below the crystal."]}, "run_times": {"this_property": ["r²SCAN single point with electric field gradients (16 atoms, 490 k-points): 20 s on 16 vCPUs (Intel Xeon).", "r²SCAN single point with electric field gradients (16 atoms, 216 k-points): 42 s on 4 vCPUs (Intel Xeon).", "r²SCAN single point (16 atoms, 216 k-points): 82 s on 4 vCPUs (Intel Xeon).", "Together these used 14 vCPU-minutes."]}}